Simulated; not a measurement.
{"formula": "RbNbV2O8", "space_group": "Pnma", "property": "spin–orbit splittings at the band edges", "method": {"name": "r²SCAN with spin–orbit coupling", "program": "dft", "known_error": "In our tests on 11 semiconductors with no atom heavier than tellurium, r²SCAN's split-off energies were typically 5% under the measured ones (in Carrier and Wei, arXiv:cond-mat/0403409), while its gaps are usually too narrow, and its spin splittings have had only one test against measurement (Sakano et al., arXiv:1205.3005)."}, "notes": ["The bands, and so the gap, were made self-consistent with spin–orbit coupling, with no atom moved.", "The crystal has an inversion, which with time reversal keeps every level twofold, so no band's spins are split.", "Coordinates of k are in the reciprocal axes of the conventional cell.", "The remaining notes are on the crystal's structure and ground state.", "In a chromate or an alkali metal's vanadate, the gap in r²SCAN can be too wide, as four were by 15 to 23% in our tests."], "structure": {"cell": {"a": 14.878, "b": 5.598, "c": 9.094}, "sites": [["Rb", "4c", 0.1112, 0.25, 0.0565], ["Nb", "4c", 0.1605, 0.25, 0.5028], ["V", "4c", 0.3369, 0.25, 0.2476], ["V", "4c", 0.4388, 0.25, 0.8164], ["O", "4c", 0.0385, 0.25, 0.5858], ["O", "4c", 0.2828, 0.25, 0.4195], ["O", "4c", 0.4437, 0.25, 0.2733], ["O", "4c", 0.4577, 0.25, 0.6411], ["O", "8d", 0.1246, 0.0032, 0.3602], ["O", "8d", 0.1953, 0.0014, 0.6475]], "relaxed_in": "r²SCAN", "starting_structure": "a calculated one from the Materials Project"}, "values": {"r²SCAN_gap_without_the_coupling_eV": 2.98, "r²SCAN_gap_with_the_coupling_eV": 2.97, "valence_top_at": "near k = (0, 0.25, 0.17)", "conduction_bottom_at": "near k = (0, 0.25, 0)", "valence_spin_splitting_meV": 0, "valence_spin_splitting_coefficient_α_eV_Å": 0, "conduction_spin_splitting_meV": 0, "conduction_spin_splitting_coefficient_α_eV_Å": 0}, "ground_state": {"method": "r²SCAN", "program": "dft", "energy_above_hull_meV_per_atom": 0, "magnetic_order": "none"}, "notes_on_the_results": {"notes": ["Without the coupling, neither edge is a threefold level that lies clear of the other bands, so no split-off energy is given."]}, "run_times": {"this_property": ["r²SCAN+SOC single point with band energies (48 atoms, 12 k-points, with a search for the band edges over many further k-points): 41 s on 16 vCPUs (AMD EPYC)."]}}